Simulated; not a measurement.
{"formula": "Ba4Pd3Zn", "space_group": "Pmm2", "property": "orbital make-up of the electronic states", "method": {"name": "r²SCAN, with Löwdin's projections of the states", "program": "our DFT code", "known_error": "In our tests on 61 crystals, our DFT code and VASP agreed within 0.05 eV on a centre and 1 point on a share nine times in ten, but another choice of orbitals often changes a share by 10 to 60% of itself, and typically moves a centre by 0.1 eV, or by 0.3 for an early metal's d and 0.7 for a metal's p."}, "notes": ["Our DFT code projects the states on free atoms' orbitals, made orthogonal by Löwdin's method, and our own script averages over energy, so counts and shares are approximate.", "A shell's centre is the mean energy of the middle 80% of its filled states, over all its element's atoms, and its marks are the means around their 10% and 90% points. Its count includes its share of the bonds, so a formally empty shell has one too.", "In our tests against measurement (in arXiv:1505.05245 and arXiv:2007.11150), r²SCAN put the d states of Zn and Cd 1.6 to 3.2 eV too high.", "Energies are from the Fermi level, and states are counted down to −12 eV, or −17 for Ba 5p and Zn 3d. A shell may have gaps between its marks, so its centre is a mean and needn't be a level. Weight in a distant band can pull a mark far out, and the centre too.", "Densities of states are of both spins, and are converged to about 5%, except beside narrow peaks and in dips. Those at the Fermi level are averaged over about 0.1 eV, so beside a steep edge they take in its tail.", "The rest of the states lies in shells that aren't named, such as most elements' outer s, or in no orbital, as between the atoms. Most metals' empty p shells aren't projected on, so their neighbours' counts and shares take in part of that weight.", "The empty d shell of Ba is projected on for the shares, and not for the counts.", "The d shell of Ba is wide enough to take in part of the neighbours' states, so its weight at the Fermi level can be too high.", "These states are calculated without spin–orbit coupling, which would split Ba 5p."], "structure": {"cell": {"a": 4.516, "b": 4.667, "c": 12.186}, "sites": [["Ba", "1a", 0, 0, 0], ["Ba", "1b", 0, 0.5, 0.2931], ["Ba", "1c", 0.5, 0, 0.5118], ["Ba", "1d", 0.5, 0.5, 0.77], ["Pd", "1a", 0, 0, 0.7122], ["Pd", "1b", 0, 0.5, 0.5684], ["Pd", "1c", 0.5, 0, 0.1911], ["Zn", "1d", 0.5, 0.5, 0.0919]], "relaxed_in": "r²SCAN", "starting_structure": "a calculated one from the Alexandria database"}, "values": {"filled_shells": {"Ba 5p": {"electrons_per_atom": 6.0, "centre_eV": -14.11, "lower_mark_eV": -14.4, "upper_mark_eV": -13.8}, "Pd 4d": {"electrons_per_atom": 9.7, "centre_eV": -2.64, "lower_mark_eV": -3.1, "upper_mark_eV": -1.8}, "Zn 3d": {"electrons_per_atom": 10.0, "centre_eV": -7.43, "lower_mark_eV": -7.5, "upper_mark_eV": -7.4}}, "states_at_the_fermi_level_per_eV_per_atom": 0.57, "mean_states_per_eV_per_atom_in_ranges_from_the_fermi_level": {"−1.5 to 0 eV": 0.47, "−0.3 to 0 eV": 0.63, "0 to 0.3 eV": 0.61, "0 to 1.5 eV": 0.93}, "shares_at_the_fermi_level_percent": {"Ba 5d": 59, "Pd 4d": 6, "the rest": 35}, "states_at_the_fermi_level_per_eV_per_atom_of_its_element": {"Ba 5d": 0.67, "Pd 4d": 0.09, "Zn 3d": 0.006}}, "ground_state": {"method": "r²SCAN", "program": "our DFT code", "energy_above_hull_meV_per_atom": 31, "magnetic_order": "none"}, "notes_on_the_results": {"notes": ["Within 1.5 eV of the Fermi level the density of states, per eV and atom and averaged over about 0.1 eV, is highest (1.58) at +1.15 eV. Within 1.5 eV of the Fermi level it is lowest (0.12) at −0.55 eV."]}, "run_times": {"this_property": ["Our DFT code, r²SCAN single point with density of states, 2 runs (8 atoms, 192 k-points, 1,260-point k-mesh for the density of states): 57 to 65 s each on 16 vCPUs (AMD EPYC).", "Of these, the runs added for the analysis of the shells (methods run: r²SCAN) used 15 vCPU-minutes.", "Of these, the runs added for the analysis of the Fermi level (methods run: r²SCAN) used 17 vCPU-minutes.", "A calculation may also rest on runs that weren't added for it."]}}